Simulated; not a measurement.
{"formula": "In2GeS4", "space_group": "C2/m", "property": "Seebeck coefficient against doping and temperature", "of": {"carriers": "electrons"}, "method": {"name": "Boltzmann equation at a constant relaxation time, on r²SCAN's bands with spin–orbit coupling", "program": "The DFT code and BoltzTraP2 26.3.1", "known_error": "In our tests on 18 doped crystals with gaps under 1 eV in r²SCAN, it missed 76 measured coefficients by 24 μV/K in the median, and nine in ten by under 100."}, "notes": ["BoltzTraP2 interpolated the bands from 597 k-points that symmetry leaves distinct, and misses further points near the edges by about 1 meV.", "Each mass is that of one parabolic band with as many electrons and the same conductivity or Seebeck coefficient. Those are of the electrons alone, and count the undoped crystal's own among them.", "The values without an axis are for grains of all orientations side by side. In so low a symmetry the axes are the conductivity's principal ones, which are found anew at each doping and temperature.", "While one sign of carrier conducts, the coefficient depends on how the relaxation time changes with energy, and not on its length. The second set of values has scattering in proportion to the density of states, which in doped crystals missed measurements by more, nearly always falling short, and sometimes had the wrong sign.", "The highest power factor is sought among the dopings of 10¹⁷ to 10²¹ per cm³ that give the coefficient the carriers' own sign, and leave the Fermi level within 0.5 eV of the gap.", "Doping only moves the Fermi level in the static crystal's bands, which is crude at 10²¹ per cm³. Phonon drag and polarons are left out, and whether the crystal can be so doped or so heated isn't calculated."], "caution": "Some of these results are doubtful; see the notes after them.", "values": {"net_doping_per_cm3": [1e+18, 1e+19, 1e+20, 1e+21], "seebeck_coefficient_microvolt_per_K": {"300 K": [-435, -247, -113, -31], "600 K": [-559, -366, -190, -61], "900 K": [-276, -418, -242, -88]}, "seebeck_coefficient_with_scattering_by_density_of_states_microvolt_per_K": {"300 K": [-353, -164, -41, -16], "600 K": [-464, -271, -110, -34], "900 K": [-365, -338, -165, -50]}, "seebeck_coefficient_by_axis_microvolt_per_K": {"best conducting": {"300 K": [-425, -237, -99, -35], "600 K": [-541, -348, -174, -66], "900 K": [-242, -398, -224, -92]}, "second": {"300 K": [-449, -262, -126, -23], "600 K": [-575, -383, -203, -49], "900 K": [-192, -427, -253, -75]}, "third": {"300 K": [-441, -254, -123, -37], "600 K": [-574, -380, -203, -70], "900 K": [-489, -441, -257, -98]}}, "conductivity_over_relaxation_time_1e18_per_ohm_m_s": {"300 K": [0.098, 0.96, 7.9, 57], "600 K": [0.08, 0.79, 7.2, 56], "900 K": [0.16, 0.71, 6.6, 54]}, "conductivity_over_relaxation_time_by_axis_1e18_per_ohm_m_s": {"best conducting": {"300 K": [0.15, 1.5, 11, 61], "600 K": [0.11, 1.1, 9.5, 60], "900 K": [0.21, 0.91, 8.2, 58]}, "second": {"300 K": [0.077, 0.76, 7.2, 60], "600 K": [0.072, 0.71, 6.9, 58], "900 K": [0.17, 0.69, 6.6, 56]}, "third": {"300 K": [0.063, 0.62, 5.5, 49], "600 K": [0.056, 0.55, 5.3, 48], "900 K": [0.098, 0.53, 5.1, 47]}}, "undoped_seebeck_coefficient_microvolt_per_K": {"600 K": -106, "900 K": -68}, "undoped_seebeck_coefficient_with_scattering_by_density_of_states_microvolt_per_K": {"600 K": -426, "900 K": -266}, "undoped_seebeck_coefficient_by_axis_microvolt_per_K": {"best conducting": {"600 K": -86, "900 K": -31}, "second": {"600 K": 72, "900 K": 43}, "third": {"600 K": -566, "900 K": -408}}, "undoped_conductivity_over_relaxation_time_1e18_per_ohm_m_s": {"600 K": 0.0059, "900 K": 0.13}, "undoped_conductivity_over_relaxation_time_by_axis_1e18_per_ohm_m_s": {"best conducting": {"600 K": 0.0084, "900 K": 0.18}, "second": {"600 K": 0.0065, "900 K": 0.15}, "third": {"600 K": 0.0029, "900 K": 0.07}}, "undoped_carriers_of_each_sign_per_cm3": {"600 K": 4.3e+16, "900 K": 1.1e+18}, "fermi_level_above_the_conduction_band_bottom_eV": {"300 K": [-0.06, 0.0, 0.1, 0.34], "600 K": [-0.2, -0.07, 0.07, 0.33], "900 K": [-0.32, -0.18, 0.02, 0.32]}, "conductivity_mass_in_electron_masses": {"300 K": [0.29, 0.29, 0.36, 0.5], "600 K": [0.35, 0.36, 0.39, 0.51], "900 K": [0.4, 0.41, 0.43, 0.52]}, "seebeck_mass_in_electron_masses": {"300 K": [0.63, 0.66, 0.9, 1.0], "600 K": [0.85, 0.86, 0.95, 1.0], "900 K": [0.95, 0.95, 0.98, 1.0]}, "highest_power_factor_over_relaxation_time_1e10_W_per_m_K2_s": {"300 K": 10, "600 K": 29, "900 K": 49}, "doping_at_that_power_factor_per_cm3": {"300 K": 1e+20, "600 K": 3e+20, "900 K": 4e+20}, "seebeck_coefficient_at_that_power_factor_microvolt_per_K": {"300 K": -100, "600 K": -132, "900 K": -146}, "gap_of_these_bands_eV": 0.77}, "structure": {"cell": {"a": 13.735, "b": 3.85, "c": 6.51, "beta": 114.57}, "sites": [["In", "4i", 0.2741, 0, 0.2865], ["Ge", "2a", 0, 0, 0], ["S", "4i", 0.1263, 0, 0.4474], ["S", "4i", 0.3612, 0, 0.007]], "relaxed_in": "r²SCAN", "starting_structure": "a calculated one from the Alexandria database"}, "ground_state": {"method": "r²SCAN", "program": "dft", "energy_above_hull_meV_per_atom": 80, "magnetic_order": "none"}, "notes_on_the_results": {"notes": ["The undoped crystal's own electrons and holes change the coefficient by 10 μV/K or more up to 10¹⁹ per cm³ at 900 K, and the second set's often at heavier doping and lower temperature too. Those values hang on the gap, and on giving electrons and holes the same relaxation time. r²SCAN usually makes a gap too narrow. HSE06 gives these bands a gap of 1.15 eV.", "The bands have a gap of 0.77 eV, against a gap of 0.77 eV without spin–orbit coupling.", "Within 0.3 eV of their bottom, the conduction bands have minima at the zone-boundary point k = (0.5, 0.5, −0.5) (2 valleys) and at a point near k = (0.27, 0, −0.03) (2 valleys, 0.08 eV higher). Here k is in the reciprocal axes of the conventional cell. Valleys with a barrier of under 15 meV between them count as one.", "The undoped values hang on the gap, and the coefficient above all on the assumption that electrons and holes have the same relaxation time. At 600 K they hold only for a perfect crystal, since a real one's defects can outnumber so few carriers. At 300 K the gap is too wide for the sums to give them.", "The remaining notes are on the crystal's structure and ground state.", "Another structure of this formula, one built by analogy with a form of PbIn₂S₄, in space group Pnma, lies 38 meV per atom below the crystal.", "At its size, the gap in r²SCAN is typically 20 to 40% too narrow, by our tests, and can be under half the real one."]}, "run_times": {"this_property": ["r²SCAN+SOC single point with band energies, 3 runs (7 atoms, 135 k-points): from 16 s (bands at 72 k-points) to 52 s (bands at 266 k-points) on 16 vCPUs (Intel Xeon), summing to 1.7 min.", "BoltzTraP2, band interpolation and Boltzmann transport (7 atoms, 4 bands, 597 irreducible k-points): 5 s on 4 vCPUs (AMD EPYC).", "BoltzTraP2, band interpolation and search for valleys (7 atoms, 4 bands, 597 irreducible k-points): 4 s on 4 vCPUs (AMD EPYC).", "Together these used 27 vCPU-minutes."]}}